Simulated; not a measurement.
{"formula": "BaCaLaSbO6", "space_group": "P-1", "property": "band gap", "method": {"name": "HSE06, without phonons or spin–orbit coupling, but for the values that name the coupling", "program": "dft", "known_error": "In our tests on crystals other than halides to which it gave 4 to 6 eV, HSE06 missed 14 measured band gaps by 0.4 eV on average, nearly always too narrow, and 28 edges of absorption by as much, either way."}, "notes": ["The change that spin–orbit coupling makes to the gap is from HSE06 made self-consistent with it.", "Coordinates of k are in the reciprocal axes of the conventional cell."], "values": {"band_gap_eV": 5.39, "gap_type": "indirect", "valence_top_at": "zone-boundary point k = (0.5, 0, −0.5)", "conduction_bottom_at": "zone-boundary point k = (0.5, −0.5, 0)", "least_direct_gap_eV": 5.61, "least_direct_gap_at": "zone-boundary point k = (0.5, −0.5, 0)", "band_gap_with_spin_orbit_eV": 5.38, "least_direct_gap_with_spin_orbit_eV": 5.61}, "structure": {"cell": {"a": 5.957, "b": 5.987, "c": 8.541, "alpha": 90.33, "beta": 90.42, "gamma": 90.24}, "sites": [["Ba", "2i", 0.0082, 0.5271, 0.75], ["Ca", "2i", 0.4984, 0.9698, 0.2452], ["La", "1a", 0, 0, 0], ["La", "1h", 0.5, 0.5, 0.5], ["Sb", "1b", 0, 0, 0.5], ["Sb", "1e", 0.5, 0.5, 0], ["O", "2i", 0.1009, 0.9871, 0.2741], ["O", "2i", 0.1787, 0.2767, 0.5256], ["O", "2i", 0.2218, 0.3202, 0.9846], ["O", "2i", 0.2752, 0.8256, 0.5644], ["O", "2i", 0.3323, 0.7823, 0.9431], ["O", "2i", 0.4473, 0.5695, 0.2269]], "relaxed_in": "r²SCAN", "starting_structure": "a calculated one from the Alexandria database"}, "ground_state": {"method": "r²SCAN", "program": "dft", "energy_above_hull_meV_per_atom": 75, "band_gap_eV": 4.39, "band_gap_with_spin_orbit_eV": 4.38, "magnetic_order": "none"}, "run_times": {"this_property": ["HSE06 single point with band energies, 2 runs (20 atoms): 17 s (24 k-points, bands at 5 k-points) and 18 s (18 k-points, bands at 2 k-points) on 16 vCPUs.", "HSE06+SOC single point with band energies (20 atoms, 18 k-points, bands at 2 k-points): 66 s on 32 vCPUs (AMD EPYC).", "Together these used 45 vCPU-minutes."]}}